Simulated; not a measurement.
{"formula": "YAuOSe", "space_group": "P2_1", "property": "band gap", "method": {"name": "HSE06, without phonons or spin–orbit coupling, but for the values that name the coupling", "program": "dft", "known_error": "In our tests on 150 semiconductors to which it gave 1 to 4 eV, HSE06 missed the measured gap by 0.3 eV on average, and was up to about 1 eV too narrow in ionic ones."}, "notes": ["The change that spin–orbit coupling makes to the gap is from HSE06 made self-consistent with it.", "In our tests on 16 gaps under 4 eV, HSE06 with the coupling was 0.2 eV narrower than measured on average, and it can be 1 eV narrower in an ionic crystal.", "Coordinates of k are in the reciprocal axes of the conventional cell."], "values": {"band_gap_eV": 2.69, "gap_type": "indirect", "valence_top_at": "zone-boundary point k = (0.5, 0.5, 0)", "conduction_bottom_at": "zone-boundary point k = (0, 0, 0.5)", "least_direct_gap_eV": 2.76, "least_direct_gap_at": "zone-boundary point k = (0.5, 0.5, 0)", "band_gap_with_spin_orbit_eV": 2.6, "least_direct_gap_with_spin_orbit_eV": 2.68}, "structure": {"cell": {"a": 5.708, "b": 5.704, "c": 11.06, "beta": 95.07}, "sites": [["Y", "2a", 0.0143, -0.0029, 0.0936], ["Y", "2a", 0.4845, 0, 0.9063], ["Au", "2a", 0.007, 0.0523, 0.7247], ["Au", "2a", 0.3221, 0.308, 0.5083], ["O", "2a", 0.2498, 0.2464, 0.004], ["O", "2a", 0.2503, 0.747, 0.9993], ["Se", "2a", 0.2959, 0.2563, 0.2912], ["Se", "2a", 0.3122, 0.351, 0.7252]], "relaxed_in": "r²SCAN", "starting_structure": "a calculated one from the Open Quantum Materials Database"}, "ground_state": {"method": "r²SCAN", "program": "dft", "energy_above_hull_meV_per_atom": 86, "band_gap_eV": 2.15, "band_gap_with_spin_orbit_eV": 2.05, "magnetic_order": "none"}, "run_times": {"this_property": ["HSE06 single point with band energies, 2 runs (16 atoms): 21 s (12 k-points, bands at 4 k-points) and 38 s (24 k-points, bands at 3 k-points) on 16 vCPUs (AMD EPYC).", "HSE06+SOC single point with band energies (16 atoms, 12 k-points, bands at 4 k-points): 1.8 min on 32 vCPUs (AMD EPYC).", "Together these used 72 vCPU-minutes."]}}